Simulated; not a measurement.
{"compound": "In2(dmae)2(Me)4", "formula": "C12H32In2N2O2", "g_per_mol": 466.0, "ligands_with_charges_guessed_from_their_bond_lengths": {"dmae": "CN(C)CC[O-], bound by 1 N and 1 O to 2 metal atoms", "Me": "[CH3-], bound by 1 C"}, "crystal": "The start is a measured structure (at 150 K, Basharat et al., 2007, doi:10.1021/ic701372b; COD 4339026). As it's used here, it's in Pccn and is made of molecules, with 4 C12H32In2N2O2 in a primitive cell.", "method": "Plane-wave PAW DFT in VASP 6.6.1, at 520 eV, without spin–orbit coupling. rev-vdW-DF2 relaxed the crystal, with its cell and in its starting symmetry unless a mode at Γ proved clearly unstable, and the free molecule. r²SCAN-D4, r²SCAN+rVV10 and, in all but the dearest crystals, PBE0-D4 are single points on those structures. The compound is taken to stay this crystal and to evaporate whole: melting, other crystal forms, the loss of a ligand and decomposition weren't calculated, so a value doesn't show that it can be sublimed. Each molecule is in a cube that keeps it over 9 Å from its images, with a dipole correction. The crystal's k-mesh is 2×2×1 for its energies, in a primitive cell of 10.2×11.5×15.5 Å, and repeats over at least 10.5 Å for its relaxation. PBE0's exact exchange is cut off at 7 Å in both phases. No other size of molecule was tried in the vapour. Every method shares rev-vdW-DF2's harmonic vibrations. The crystal has no thermal expansion or disorder, which overstates the entropy of sublimation and the pressure. The gas is ideal, with one conformer and any mirror image. Above its melting point the real pressure is the liquid's, which is lower. The vibrations come from finite differences, of 0.007 Å in the gas and 0.007 Å in the crystal, in a cell of 400 atoms at one k-point, with Phonopy and no dipole–dipole correction. Imaginary modes count as real, and none as under 8 cm⁻¹. By our own approximation, each group that can turn has a weak further spring, so that its entropy tends to a free rotor's and doesn't grow without limit.", "known_errors": ["In a check against measurements, rev-vdW-DF2 met our marks for enthalpies and temperatures, but missed our mark for changes between like compounds. They're mostly halides, carbonyls, cyclopentadienyls and β-diketonates, with no amide or alkoxide. Some vibrations, single points and gases' shapes were redone after its first scores.", "On 69 measured crystals the enthalpy's mean error was 13% in rev-vdW-DF2, 13% in r²SCAN-D4, 19% in r²SCAN+rVV10 and 11% in PBE0-D4, with biases of +8%, +3%, +17% and +3%. Part of that is the measurements', as two of one compound differ by 13% on average, in the 39 that have several. In rev-vdW-DF2 the change between 92 like pairs was off by 14 kJ/mol (81% of its mean size), with the right sign in 40 of the 53 changes of 10 kJ/mol or more.", "On 29, the kelvins at which a measured pressure is reached were off by 8%, 12%, 8% and 12%, in that order of methods, and the pressures by a mean 1.0, 1.6, 1.0 and 1.7 powers of ten. For the 16 metal-organics, hypothetical packings included, log10 of the calculated pressure over the measured one averaged +1.2, +1.9, +0.1 and +2.4, and 9 M(acac)3's entropies of sublimation were 12 to 20% too high, which r²SCAN+rVV10's high enthalpies offset.", "Hypothetical packings were off by 24% in 25 enthalpies and 15% in 6 temperatures, in rev-vdW-DF2. The worst temperature, ZrBr4's, was off by -44%.", "A second DFT program, our DFT code, repeated 44 early crystals' static energies on the same structures. It differed by a mean 1.5% in r²SCAN+rVV10, but was always lower in rev-vdW-DF2: by 4 to 7% for compounds with carbon, and by up to 18% for halides.", "In small crystals, 680 eV (six tested) or finer grids (five) moved the static energies by 0.6% at most. Another 3 Å on the least vacuum and the mesh's least repeat (eleven) moved them by up to 0.3%, or 2% in SbI3. A larger cell for the vibrations moved six crystals' entropies by up to 1.6%, and their lowest optical modes by up to 7%, but in 39 whose first cell had forces of over 0.04 eV/Å it moved the entropy by up to 6%, and in 17 of those a low mode by 10 to 58%. ", "For a random 30 early molecules of over 35 atoms, a longer search of the gas's shapes, from another seed, gained at most 0.6 kJ/mol (0.3% of the static energy). "], "spin": {"net_unpaired_electrons": "0", "about": "No other spin of the crystal's own molecule was calculated. The monomer's spin was chosen separately."}, "sublimation": [{"change": "In2(dmae)2(Me)4, crystal → In2(dmae)2(Me)4, gas", "static_energy_kJ_per_mol": {"rev-vdW-DF2": 120.4, "r²SCAN-D4": 112.1, "r²SCAN+rVV10": 127.3, "PBE0-D4": 107.4, "range": "19.9 kJ/mol, 17% of their mean size"}, "enthalpy_at_298_K_kJ_per_mol": {"rev-vdW-DF2": 115.9, "r²SCAN-D4": 107.6, "r²SCAN+rVV10": 122.8, "PBE0-D4": 102.9, "range": "19.9 kJ/mol, 18% of their mean size"}, "entropy_at_298_K_and_1_bar_J_per_mol_K": 249, "zero_point_change_kJ_per_mol": -3.9}, {"change": "1/2 In2(dmae)2(Me)4, crystal → InC6H16NO (the monomer), gas", "static_energy_kJ_per_mol": {"rev-vdW-DF2": 129.2, "r²SCAN-D4": 132.9, "r²SCAN+rVV10": 142.6, "PBE0-D4": 128.2, "range": "14.4 kJ/mol, 11% of their mean size"}, "enthalpy_at_298_K_kJ_per_mol": {"rev-vdW-DF2": 123.8, "r²SCAN-D4": 127.6, "r²SCAN+rVV10": 137.2, "PBE0-D4": 122.9, "range": "14.3 kJ/mol, 11% of their mean size"}, "entropy_at_298_K_and_1_bar_J_per_mol_K": 214, "zero_point_change_kJ_per_mol": -3.9}], "vapour_pressure_over_the_crystal": {"°C": [25, 50, 100, 150], "log10_Pa": {"r²SCAN-D4": [-0.8, 0.6, 2.9, 4.7], "r²SCAN+rVV10": [-3.5, -1.9, 0.8, 2.8], "PBE0-D4": [0.0, 1.4, 3.6, 5.3]}, "K_at_which_it_is_133_Pa_(1_Torr)": {"rev-vdW-DF2": 382, "r²SCAN-D4": 354, "r²SCAN+rVV10": 405, "PBE0-D4": 339, "range": "66 K, 18% of their mean size"}, "share_of_the_molecules_there": {"In2(dmae)2(Me)4": {"rev-vdW-DF2": 1.0, "r²SCAN-D4": 1.0, "r²SCAN+rVV10": 1.0, "PBE0-D4": 1.0}, "InC6H16NO (the monomer)": {"rev-vdW-DF2": 0.0013, "r²SCAN-D4": 1.7e-05, "r²SCAN+rVV10": 0.00021, "PBE0-D4": 1.3e-05}}}, "parts_of_the_first_static_energy_kJ_per_mol": {"parting_the_rigid_molecules_in_rev-vdW-DF2": 126.3, "their_relaxing_in_the_gas_in_rev-vdW-DF2": -5.8, "the_D4_term_of_r²SCAN-D4": 72.1, "the_D4_term_of_PBE0-D4": 116.4}, "in_rev-vdW-DF2": {"mean_bonds_Å": {"measured": {"In–O": 2.189, "In–C": 2.156, "In–N": 2.516}, "relaxed_crystal": {"In–O": 2.232, "In–C": 2.178, "In–N": 2.57}, "gas": {"In–O": 2.228, "In–C": 2.176, "In–N": 2.609}}, "crystal": {"stability": "In its first symmetry it had an imaginary mode at Γ, so it was pushed along that and relaxed again. That lowered it by 0.3 kJ/mol, and every value is of this lower form, of which the measured one may be an average.", "density_g_per_cm3": 1.7, "short_contacts_between_molecules_Å": {"C···H": 2.74, "H···H": 2.22, "O···H": 2.8}, "lowest_optical_modes_at_Γ_cm-1": "7 19 24 24 26 29 29 34 37 39 40 42", "space_group": "Pna2_1", "hall_symbol": "P 2c -2n", "cell_Å_and_degrees": [10.226, 15.503, 11.484, 90.0, 90.0, 90.0], "fractional_sites": "In 0.8790 0.4660 0.0906; In 0.6209 0.5465 0.9067; O 0.7771 0.4430 0.9264; O 0.7401 0.5785 0.0589; N 0.9752 0.3307 0.9954; N 0.5070 0.6727 0.0118; C 0.7892 0.3652 0.8649; C 0.6933 0.6373 0.1421; C 0.0754 0.3558 0.9105; C 0.0283 0.2687 0.0796; C 0.4011 0.6388 0.0849; C 0.4554 0.7383 0.9313; C 0.8577 0.2962 0.9380; C 0.6135 0.7083 0.0835; C 0.0584 0.5395 0.0692; C 0.7696 0.3992 0.2268; C 0.4580 0.4586 0.9367; C 0.7126 0.6191 0.7666; H 0.8431 0.3753 0.7819; H 0.6917 0.3391 0.8402; H 0.6342 0.6046 0.2104; H 0.7759 0.6690 0.1884; H 0.1037 0.3002 0.8548; H 0.1630 0.3792 0.9563; H 0.0388 0.4080 0.8543; H 0.9522 0.2514 0.1433; H 0.1111 0.2980 0.1262; H 0.0619 0.2085 0.0368; H 0.3604 0.6903 0.1417; H 0.3222 0.6132 0.0299; H 0.4370 0.5862 0.1407; H 0.5353 0.7632 0.8765; H 0.3813 0.7085 0.8744; H 0.4104 0.7934 0.9781; H 0.7916 0.2738 0.0076; H 0.8820 0.2394 0.8828; H 0.6781 0.7452 0.0249; H 0.5743 0.7538 0.1499; H 0.0699 0.5542 0.9759; H 0.1448 0.5040 0.1003; H 0.0507 0.6007 0.1170; H 0.6677 0.4221 0.2231; H 0.8089 0.4117 0.3144; H 0.7704 0.3292 0.2110; H 0.4545 0.4427 0.0301; H 0.3636 0.4861 0.9100; H 0.4751 0.3987 0.8878; H 0.8162 0.5997 0.7676; H 0.6710 0.6054 0.6801; H 0.7061 0.6888 0.7837"}, "gas": {"In2(dmae)2(Me)4": {"search": "The learned potential OrbMol-v2 relaxed 16 shaken starts, with any groups turned, and no other isomer tried. DFT relaxed the shape that it has in the crystal's start, and the potential's lowest. The second ended lower, by 0.5 kJ/mol.", "ligand_atoms_at_bonding_distance": "In has 2 C and 1 N and 2 O (×2)", "dipole_D": 0.84, "symmetry_within_0.3_Å": {"symmetry_number": 1, "is_chiral": true}, "lowest_modes_cm-1": "18 32 33 53 68 84 85 88 90 98 99 104", "structure_Å": "In -1.750 -0.305 -0.111; In 1.757 0.195 0.169; O 0.162 -0.943 -0.972; O -0.103 0.307 1.316; N -2.205 -1.406 -2.420; N 2.171 1.746 2.241; C 0.274 -1.417 -2.289; C -0.235 1.165 2.418; C -2.360 -2.855 -2.266; C -3.369 -0.832 -3.096; C 2.015 3.154 1.865; C 3.492 1.521 2.831; C -0.959 -1.055 -3.119; C 1.100 1.301 3.148; C -2.664 -1.887 1.063; C -2.267 1.693 -0.820; C 1.949 1.814 -1.277; C 2.954 -1.450 0.932; H 0.425 -2.519 -2.296; H 1.156 -0.981 -2.803; H -0.611 2.169 2.117; H -0.972 0.762 3.144; H -1.533 -3.265 -1.672; H -2.385 -3.367 -3.251; H -3.299 -3.065 -1.735; H -3.506 -1.259 -4.112; H -3.247 0.256 -3.184; H -4.277 -1.037 -2.508; H 2.063 3.816 2.755; H 2.816 3.438 1.168; H 1.053 3.311 1.359; H 3.610 0.458 3.081; H 4.273 1.799 2.106; H 3.639 2.124 3.752; H -0.974 0.036 -3.281; H -0.907 -1.549 -4.116; H 1.386 0.309 3.533; H 1.001 1.993 4.015; H -2.018 -2.775 1.022; H -3.667 -2.155 0.699; H -2.746 -1.563 2.110; H -2.109 2.417 -0.007; H -3.311 1.770 -1.153; H -1.603 1.965 -1.655; H 1.095 2.498 -1.164; H 2.882 2.384 -1.158; H 1.926 1.396 -2.294; H 2.533 -1.779 1.894; H 2.897 -2.289 0.225; H 4.009 -1.179 1.075"}, "InC6H16NO (the monomer)": {"search": "The learned potential OrbMol-v2 relaxed 24 shaken starts, with its groups turned and its ligands swung about the metal. DFT relaxed the shape that it has in the crystal's start, and the potential's lowest. They ended within 0.3 kJ/mol.", "net_unpaired_electrons": 0, "ligand_atoms_at_bonding_distance": "In has 2 C and 1 N and 1 O", "dipole_D": 4.4, "symmetry_within_0.3_Å": {"symmetry_number": 1, "is_chiral": true}, "lowest_modes_cm-1": "43 62 82 86 97 117 135 147 162 213 249 267", "structure_Å": "In 0.593 -0.088 0.513; O 1.152 -0.129 -1.503; N -1.555 0.306 -0.553; C 0.057 -0.330 -2.347; C -2.398 -0.898 -0.471; C -2.270 1.461 0.011; C -1.126 0.565 -1.954; C 0.348 -2.094 1.321; C 1.119 1.833 1.380; H -0.279 -1.397 -2.368; H 0.325 -0.077 -3.394; H -3.346 -0.752 -1.026; H -2.630 -1.117 0.581; H -1.867 -1.759 -0.896; H -2.552 1.249 1.053; H -3.191 1.683 -0.564; H -1.617 2.344 -0.006; H -0.787 1.612 -2.004; H -1.989 0.439 -2.641; H -0.499 -2.141 2.021; H 1.257 -2.391 1.861; H 0.179 -2.803 0.499; H 2.110 1.780 1.851; H 0.389 2.136 2.145; H 1.148 2.588 0.583"}}}, "run_times": ["r²SCAN single point on a molecule, to choose its spin, in VASP, 2 runs (25 to 50 atoms): 66 to 114 s each on 16 vCPUs (AMD EPYC).", "rev-vdW-DF2 relaxation of a crystal and its cell in VASP, 2 runs (200 atoms): 1,245 to 1,950 s each on 16 vCPUs (AMD EPYC).", "rev-vdW-DF2 force constants of a crystal by finite differences in VASP, 57 runs (400 atoms): 2,117 to 5,942 s each on 32 vCPUs (AMD EPYC, Intel Xeon).", "phonons and free energies from the force constants, in Phonopy, 2 runs (200 atoms): 8 to 9 s each on 4 vCPUs (Intel Xeon).", "single points on a crystal, up to r²SCAN+rVV10, in VASP (200 atoms): 1,287 s on 16 vCPUs (AMD EPYC).", "single points on a crystal, up to PBE0, in VASP (200 atoms): 4,844 s on 16 vCPUs (AMD EPYC).", "rev-vdW-DF2 single point on a molecule in its crystal's shape, in VASP (50 atoms): 142 s on 16 vCPUs (AMD EPYC).", "a search of a molecule's shapes, with the learned potential OrbMol-v2, 3 runs (25 to 50 atoms): 43 to 94 s each on 8 vCPUs (AMD EPYC, Intel Xeon).", "rev-vdW-DF2 relaxation of a molecule in VASP, 4 runs (25 to 50 atoms): 204 to 904 s each on 16 vCPUs (AMD EPYC, Intel Xeon).", "rev-vdW-DF2 force constants of a molecule by finite differences in VASP, 11 runs (25 to 50 atoms): 1,488 to 2,938 s each on 16 vCPUs (AMD EPYC).", "single points on a molecule, up to r²SCAN+rVV10, in VASP, 2 runs (25 to 50 atoms): 196 to 785 s each on 16 vCPUs (AMD EPYC, Intel Xeon).", "single points on a molecule, up to PBE0, in VASP, 2 runs (25 to 50 atoms): 100 to 718 s each on 16 vCPUs (AMD EPYC, Intel Xeon)."]}